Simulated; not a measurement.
{"formula": "V6PdAl", "space_group": "Pm-3", "property": "altermagnetism and spin splitting", "method": {"name": "r²SCAN", "program": "dft", "known_error": "Its classing of a given order agreed with a second analysis for all 137 antiferromagnets in our tests, so it is as sure as the calculated order and structure."}, "caution": "The crystal's structure or ground state is in some doubt; see the notes after the results.", "values": {"is_altermagnet": false, "largest_spin_moment_within_a_sphere_μB": 0.74}, "structure": {"cell": {"a": 4.798}, "sites": [["V", "6f", 0.2496, 0, 0.5], ["Pd", "1a", 0, 0, 0], ["Al", "1b", 0.5, 0.5, 0.5]], "relaxed_in": "r²SCAN", "starting_structure": "a calculated one from the Open Quantum Materials Database"}, "ground_state": {"method": "r²SCAN", "program": "dft", "energy_above_hull_meV_per_atom": 64, "magnetic_order": "antiferromagnetic"}, "notes_on_the_results": {"notes": ["In the calculated order, spins are opposed in all of the V–V pairs at 2.40 Å and in half at 2.94 Å. The real crystal's pattern can be another.", "It isn't an altermagnet, since an inversion takes one spin's atoms to the other's, which makes the two spins' bands the same at every k-point. None of the orders that were searched is one.", "The remaining notes are on the crystal's structure and ground state.", "DFT often gives a metal weak moments that the real one lacks, so this one's may not be real.", "In its magnetic order, a distortion strains the crystal by up to 0.5% and shifts atoms by up to 0.01 Å, which is averaged out in the structure that is given."]}}